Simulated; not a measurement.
{"formula": "YMgPd2", "space_group": "P4/mmm", "property": "plasma frequency and Fermi velocity", "method": {"name": "r²SCAN", "program": "The DFT code and BoltzTraP2 26.3.1", "known_error": "In our tests on 28 metals, its plasma frequencies missed the measured ones by 13% in the median and were mostly too high, most of all in the magnets Fe and FeSn, at 1.7 and 2.6 times the measured."}, "notes": ["BoltzTraP2 interpolated the bands from 605 irreducible k-points. The sums over the Fermi surface are at 300 K, without spin–orbit coupling. The plasma frequency is Drude's, unscreened. All electrons are taken to have one mean free path λ, which isn't calculated. Correlations that make electrons heavier are left out."], "values": {"plasma_frequency_eV": 5.91, "rms_fermi_velocity_1e5_m_per_s": 8.61, "resistivity_times_mean_free_path_1e-16_ohm_m2": 12.3, "lowest_plasma_frequency_eV": 5.63, "highest_plasma_frequency_eV": 6.45, "resistivity_times_mean_free_path_along_best_axis_1e-16_ohm_m2": 10.0, "resistivity_times_mean_free_path_along_worst_axis_1e-16_ohm_m2": 13.8}, "structure": {"cell": {"a": 3.383, "c": 6.537}, "sites": [["Y", "1a", 0, 0, 0], ["Mg", "1b", 0, 0, 0.5], ["Pd", "2h", 0.5, 0.5, 0.2747]], "relaxed_in": "r²SCAN", "starting_structure": "a calculated one from the Alexandria database"}, "ground_state": {"method": "r²SCAN", "program": "dft", "energy_above_hull_meV_per_atom": 38, "magnetic_order": "none"}, "notes_on_the_results": {"notes": ["The plasma frequency is 5.63 eV in the ab plane and 6.45 along c, with a root mean square of 5.91. On their own k-mesh, these sums have 0.34 states per eV and atom at the Fermi level.", "The resistivity times λ is 13.8 × 10⁻¹⁶ Ω m² in the ab plane and 10.0 along c, with a harmonic mean of 12.3.", "The remaining notes are on the crystal's structure and ground state.", "Another structure of this formula, one built by analogy with a form of ErMgPd₂, in space group Fm-3m, lies 10 meV per atom below the crystal."]}, "run_times": {"this_property": ["r²SCAN single point with band energies, 5 runs (4 atoms, 576 k-points): from 16 s (bands at 105 k-points) to 24 s (bands at 252 k-points) on 4 vCPUs (Intel Xeon), summing to 1.8 min.", "BoltzTraP2, band interpolation and Boltzmann transport, 3 runs (4 atoms): from 9 s (3 bands, 105 irreducible k-points) to 11 s (4 bands, 605 irreducible k-points) on 4 vCPUs (AMD EPYC), summing to 30 s.", "Together these used 9.1 vCPU-minutes."]}}